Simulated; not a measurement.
{"formula": "In2TiCl5", "space_group": "Cm", "property": "Bader charges", "method": {"name": "r²SCAN+U+rVV10 (U = 1.4 eV on Ti), with Bader's analysis of the density", "program": "our DFT code", "known_error": "In our tests on over 100 crystals, our DFT code's and VASP's mean charges of an element differed by 0.01 e in the median, and by about 0.3 e at most, in perchlorates, where our DFT code's match a calculation with all the electrons."}, "notes": ["Sites are numbered by element in the order of the structure's list, and are given only where an element's atoms differ by 0.05 e or more.", "A Bader charge is not an oxidation state: in a salt it's usually smaller, and in an alloy it also counts how the atoms share the space.", "Our own script averages the atoms' charges, and gives any maximum of the density on a bond between two like atoms of a non-metal or metalloid to those atoms.", "The remaining notes are on the crystal's structure and ground state.", "In our tests on five chlorides and bromides, the gap in r²SCAN with a U was up to 1.5 eV too narrow.", "r²SCAN+U+rVV10 can choose the wrong magnetic order, or give one to a crystal that really has none.", "A U can give moments to a compound with one d electron that really has none, as it does the metal SrVO₃, and VO₂, whose ions really pair."], "caution": "The crystal's structure or ground state is in some doubt; see the notes after the results.", "structure": {"cell": {"a": 8.82, "b": 10.769, "c": 6.501, "beta": 127.11}, "sites": [["In", "4b", 0, 0.2254, 0], ["Ti", "2a", 0.456, 0, 0.4199], ["Cl", "2a", 0.1673, 0, 0.357], ["Cl", "2a", 0.3817, 0, 0.0117], ["Cl", "2a", 0.7109, 0, 0.8548], ["Cl", "4b", 0.4606, 0.2283, 0.4117]], "relaxed_in": "r²SCAN+U+rVV10 (U = 1.4 eV on Ti)", "starting_structure": "a calculated one from the Alexandria database"}, "values": {"mean_charges_e": {"In": 0.81, "Ti": 1.88, "Cl": -0.7}, "charges_of_unlike_sites_e": {"Cl1": -0.67, "Cl2": -0.69, "Cl3": -0.69, "Cl4": -0.73}, "mean_basin_volumes_Å3": {"In": 32.3, "Ti": 10.7, "Cl": 31.6}}, "ground_state": {"method": "r²SCAN+U+rVV10", "program": "our DFT code", "energy_above_hull_meV_per_atom": 70, "magnetic_order": "ferromagnetic", "kind_of_order_is_decided_in_this_method": false}, "notes_on_the_results": {"notes": ["The basins leave out 5% of the cell, where the density is under 0.001 electrons per bohr³.", "The remaining notes are on the crystal's structure and ground state.", "The crystal's relaxation moved far from the starting structure.", "The magnetic order is undecided, since the lowest states are too close to rank with confidence.", "The gap depends on the order: in r²SCAN+U+rVV10 and on the same k-points, another state, with opposed spins and no net moment, has a gap that is 0.17 eV wider."]}, "run_times": {"this_property": ["Our DFT code, r²SCAN+U+rVV10 single point with Bader charges (8 atoms, 192 k-points, spin-polarised): 19 s on 16 vCPUs (AMD EPYC)."]}}